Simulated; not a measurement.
{"formula": "AgZnFeF6", "space_group": "P-31c", "property": "Bader charges", "method": {"name": "r²SCAN+U (U = 2.5 eV on Fe), with Bader's analysis of the density", "program": "our DFT code", "known_error": "In our tests on over 100 crystals, our DFT code's and VASP's mean charges of an element differed by 0.01 e in the median, and by about 0.3 e at most, in perchlorates, where our DFT code's match a calculation with all the electrons."}, "notes": ["A Bader charge is not an oxidation state: in a salt it's usually smaller, and in an alloy it also counts how the atoms share the space.", "Our own script averages the atoms' charges, and gives any maximum of the density on a bond between two like atoms of a non-metal or metalloid to those atoms.", "The remaining notes are on the crystal's structure and ground state.", "In our tests on five chlorides and bromides, the gap in r²SCAN with a U was up to 1.5 eV too narrow. We have tested no fluoride, whose gap may be several eV too narrow.", "r²SCAN+U can choose the wrong magnetic order, or give one to a crystal that really has none."], "structure": {"cell": {"a": 5.319, "c": 10.102}, "sites": [["Ag", "2b", 0, 0, 0], ["Zn", "2c", "1/3", "2/3", 0.25], ["Fe", "2d", "2/3", "1/3", 0.25], ["F", "12i", 0.0119, 0.3786, 0.6441]], "relaxed_in": "r²SCAN+U (U = 2.5 eV on Fe)", "starting_structure": "a calculated one from the Alexandria database"}, "values": {"mean_charges_e": {"Ag": 0.85, "Zn": 1.52, "Fe": 2.12, "F": -0.75}, "mean_basin_volumes_Å3": {"Ag": 20.1, "Zn": 8.7, "Fe": 7.3, "F": 14.5}}, "ground_state": {"method": "r²SCAN+U", "program": "our DFT code", "energy_above_hull_meV_per_atom": 31, "magnetic_order": "antiferromagnetic"}, "run_times": {"this_property": ["Our DFT code, r²SCAN+U single point with Bader charges (36 atoms, 96 k-points, spin-polarised): 63 s on 16 vCPUs (AMD EPYC)."]}}